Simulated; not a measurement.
{"formula": "ZnCrO4", "space_group": "Cmcm", "property": "electric field gradients and quadrupole couplings", "method": {"name": "r²SCAN", "program": "dft", "known_error": "In our tests on 74 crystals, 83 quadrupole couplings of various elements lay typically 10% from the measured ones, and within 25% four times in five, though small ones can be far off."}, "notes": ["The gradients are for atoms at rest. Vzz is the tensor's principal value of largest size. A coupling is the size of eQVzz/h, for the isotope's tabulated quadrupole moment Q (Stone, IAEA, INDC(NDS)-0833, 2021). A site's number counts its element's sites in the structure's order.", "The remaining notes are on the crystal's structure and ground state.", "The gap in r²SCAN is typically 20 to 30% too narrow, by our tests."], "caution": "Some of these results are doubtful; see the notes after them.", "structure": {"cell": {"a": 5.503, "b": 8.281, "c": 6.279}, "sites": [["Zn", "4a", 0, 0, 0], ["Cr", "4c", 0, 0.3587, 0.25], ["O", "8f", 0, 0.2461, 0.0412], ["O", "8g", 0.2481, 0.974, 0.25]], "relaxed_in": "r²SCAN", "starting_structure": "a calculated one from the Materials Project"}, "values": {"sites": {"Zn": {"Vzz_1e21_V_per_m2": -0.94, "asymmetry": 0.84, "Vzz_axis": "at 62° to its shortest bond (to O)", "isotope": "67Zn", "quadrupole_coupling_size_MHz": 2.78, "highest_NQR_line_MHz": 0.754}, "Cr": {"Vzz_1e21_V_per_m2": 1.17, "asymmetry": 0.99, "isotope": "53Cr", "quadrupole_coupling_size_MHz": 4.23, "highest_NQR_line_MHz": 2.44}, "O1": {"Vzz_1e21_V_per_m2": 3.1, "asymmetry": 0.13, "isotope": "17O", "quadrupole_coupling_size_MHz": 1.92, "highest_NQR_line_MHz": 0.573}, "O2": {"Vzz_1e21_V_per_m2": 4.86, "asymmetry": 0.66, "isotope": "17O", "quadrupole_coupling_size_MHz": 3.01, "highest_NQR_line_MHz": 0.842}}}, "ground_state": {"method": "r²SCAN", "program": "dft", "energy_above_hull_meV_per_atom": 0, "magnetic_order": "none"}, "notes_on_the_results": {"notes": ["Where the asymmetry is near 1, Vzz's sign and axis say little."]}, "run_times": {"this_property": ["r²SCAN single point with electric field gradients (12 atoms, 288 k-points): 11 s on 4 vCPUs (AMD EPYC)."]}}